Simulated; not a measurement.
{"formula": "ScAlN2", "space_group": "Pmc2_1", "property": "point defect", "of": {"defect": "C on N's site", "site": ["N", "2a", 0, 0.1831, 0.5643]}, "method": {"name": "r²SCAN supercell at one k-point, searched from several starting structures in PBEsol, corrected for its size, and set against HSE06's band edges", "program": "VASP 6.6.1, with our DFT code for the band edges and the permittivity, and pydefect 0.10.1 for the correction", "known_error": "Twenty-four acceptors' levels were 0.26 eV from measured ones on average, and mostly too deep; formation energies were 0.5 eV off for Schottky and Frenkel pairs, nearly all in halides, and a like calculation of neutral oxygen vacancies was 0.8 eV off."}, "notes": ["Charges from +1 to −1 were calculated, in a supercell of 64 atoms whose images lie 9.9 Å apart. There, at one mean-value k-point, away from Γ, VASP relaxed nine defect structures with PBEsol, and then, with r²SCAN, the best at each charge that the defect held. A relaxation stops, often at its first step in the second functional, once it is predicted to gain under 4 meV more in the first or 8 meV in the second, and that gain is counted. One that runs out of steps may have up to 50 meV left. The size correction (after Kumagai and Oba) uses a static permittivity of 9.8 to 15.4 by axis. Of two sites it is on the one that is lowest at a charge of −1, by 0.54 eV in PBEsol. Its other charges were started only there, and on another site its levels may differ.", "Each charge's spin was chosen in PBEsol, at a k-point that splits degenerate levels, so a higher one may be the true one. Only the nearest neighbours are listed, so longer bonds may be left out. HSE06 often makes so wide a gap too narrow, by a few tenths of an eV or, in the widest, by over 2 eV, so levels may lie further from one edge or both than is given, and one just inside the true gap may be missed. The edges' error also passes into the formation energies of charged states, and of those with a shallow or localised carrier.", "The remaining notes are on the crystal's structure and ground state.", "The gap in r²SCAN is typically 20 to 30% too narrow, by our tests."], "caution": "Some of these results are doubtful; see the notes after them.", "values": {"host_band_gap_eV": 4.22, "stable_charges": [1, 0, -1], "transition_levels": [{"charges": "+1/0", "above_valence_band_eV": 0.94, "below_conduction_band_eV": 3.28}, {"charges": "0/-1", "above_valence_band_eV": 1.65, "below_conduction_band_eV": 2.57}], "formation_energy_with_fermi_level_at_valence_band_top_eV": {"+1": 0.57, "0": 1.52, "-1": 3.17}, "formation_energy_with_fermi_level_in_mid_gap_eV": 1.06, "growth_for_these_energies": {"favours_the_defect": "most", "chemical_potentials_from_elements_at_0_K_eV": {"C": 0.0, "N": -2.68}, "in_equilibrium_with": ["the phases into which the crystal would decompose, in its place", "elemental C", "solid ScN from the Materials Project", "solid ScAl₃C₃ from the Materials Project"]}, "unpaired_electrons": {"+1": 2, "0": 1, "-1": 0}, "capture_of_a_carrier": {"charge_before": 0, "captures": "electron", "zero_phonon_line_eV": 2.57, "relaxation_energy_eV": 0.62, "mean_phonon_energy_meV": 66, "huang_rhys_factor": 9.3, "classical_barrier_to_nonradiative_capture_eV": 1.54, "emission_peak_if_radiative_eV": 1.95, "emission_width_at_300_K_eV": 0.52}}, "structure": {"cell": {"a": 3.323, "b": 5.904, "c": 4.952}, "sites": [["Sc", "2a", 0, 0.1755, 0], ["Al", "2b", 0.5, 0.3403, 0.4814], ["N", "2a", 0, 0.1831, 0.5643], ["N", "2b", 0.5, 0.3594, 0.1015]], "relaxed_in": "r²SCAN", "starting_structure": "an ordered model of a disordered alloy, made by putting other elements into a structure from the Materials Project or the Crystallography Open Database and relaxing it with the learned potential PET-OMat"}, "ground_state": {"method": "r²SCAN", "program": "our DFT code", "energy_above_hull_meV_per_atom": 197, "magnetic_order": "none"}, "notes_on_the_results": {"notes": ["Aligned by the mean electrostatic potential, HSE06's valence-band top lies 0.62 eV below r²SCAN's, and its conduction-band bottom 0.20 eV above r²SCAN's, whose gap is 3.41 eV with the supercell's settings. Unless it is said below, a deep level stays put while those edges move, so its depth changes by that edge's shift.", "At a charge of −1, it has 2 Al at 1.99 Å and 3 Sc at 2.15 to 2.54 Å, where N had 2 Al at 1.95 Å and 3 Sc at 2.14 to 2.79 Å. At a charge of 0, with one unpaired electron and 51% of the atoms' spin on one C, it has 2 Al at 2.03 Å and 3 Sc at 2.22 to 2.72 Å, where N had 2 Al at 1.95 Å and 3 Sc at 2.14 to 2.79 Å. At a charge of +1, with two unpaired electrons and 53% of the atoms' spin on one C, it has 2 Al at 2.05 Å and 3 Sc at 2.31 to 2.81 Å, where N had 2 Al at 1.95 Å and 3 Sc at 2.14 to 2.79 Å.", "These energies put the crystal 197 meV per atom above its competing phases of other formulas, so it is taken as level with them, which narrows the chemical potentials' range or fixes them.", "At a charge of 0 the defect can capture an electron from the conduction-band bottom, which frees 2.57 eV. The atoms then move, by 1.4 amu^½ Å in mass-weighted distance, and give 0.62 eV to phonons, so the emission peaks at 1.95 eV. Of that relaxation, 0.21 eV is the correction for the cell's size, mostly for the ions' polarisation beyond it. The motion and its forces are only those within the cell. By the forces that set off that motion, the phonons' mean energy is 66 meV, and so the Huang–Rhys factor is 9.3. That makes the band 0.48 eV wide at half its height in the cold, and 0.52 eV at 300 K. The two states' parabolas cross 1.5 eV up, which is the classical barrier to capture without light. Any error in HSE06's gap passes into these energies. Stiff modes rule the phonons' mean energy, so the Huang–Rhys factor is a lower bound. In our tests in GaN, this method's emission peaks were 0.15 to 0.9 eV too low.", "N₂ is taken as no richer than at 1000 K and 1 bar, and all else is at 0 K. With the Fermi level less than 1.05 eV below the conduction-band bottom its energy is below zero, so it would form until it had pushed the Fermi level back. No growth is in equilibrium with so unstable a crystal. Its own atoms' chemical potentials are on average 0.20 eV higher than those that are used, and one element's may be several times that, which would shift the formation energies, but not the levels.", "The remaining notes are on the crystal's structure and ground state.", "Another structure of this formula, one from the Materials Project in space group Pna2_1, lies 20 meV per atom below the crystal."]}, "run_times": {"this_property": ["Our DFT code, r²SCAN single point (8 atoms, 90 k-points): 6 s on 4 vCPUs (Intel Xeon).", "Our DFT code, HSE06 single point with band energies (8 atoms, 64 k-points, bands at 2 k-points): 16 s on 16 vCPUs (AMD EPYC).", "Our DFT code, r²SCAN single point with band energies (8 atoms, 250 k-points, bands at 4 k-points): 10 s on 4 vCPUs (Intel Xeon).", "Our DFT code, r²SCAN DFPT Γ-point phonons, permittivity and Born charges with their ground state (8 atoms, 90 k-points, further k-points of its own for the field's response): 10 s on 16 vCPUs (AMD EPYC).", "pydefect, finite-size charge corrections, 16 runs: 2 to 4 s each on 4 vCPUs (Intel Xeon), summing to 43 s.", "Its runs, timed or not, include those on the perfect crystal, and any on an element, but not those behind its hull of competing phases."]}}